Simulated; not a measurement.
{"formula": "Ag4SnF10", "space_group": "I4/m", "property": "Bader charges", "method": {"name": "r²SCAN, with Bader's analysis of the density", "program": "our DFT code", "known_error": "In our tests on over 100 crystals, our DFT code's and VASP's mean charges of an element differed by 0.01 e in the median, and by about 0.3 e at most, in perchlorates, where our DFT code's match a calculation with all the electrons."}, "notes": ["Sites are numbered by element in the order of the structure's list, and are given only where an element's atoms differ by 0.05 e or more.", "A Bader charge is not an oxidation state: in a salt it's usually smaller, and in an alloy it also counts how the atoms share the space.", "Our own script averages the atoms' charges, and gives any maximum of the density on a bond between two like atoms of a non-metal or metalloid to those atoms.", "Electrons between the atoms, as in an electride, count as an atom's unless the density has a maximum there.", "The values leave out spin–orbit coupling.", "The remaining notes are on the crystal's structure and ground state.", "Without a U, r²SCAN can turn an insulating oxide or halide with moments into a metal.", "r²SCAN can give a metal moments that are too large, or that the real one lacks, and can choose the wrong order."], "caution": "The crystal's structure or ground state is in some doubt; see the notes after the results.", "structure": {"cell": {"a": 8.589, "c": 5.395}, "sites": [["Ag", "8h", 0.1978, 0.4134, 0], ["Sn", "2a", 0, 0, 0], ["F", "4d", 0, 0.5, 0.25], ["F", "16i", 0.1147, 0.1645, 0.2258]], "relaxed_in": "r²SCAN", "starting_structure": "a calculated one from the Alexandria database"}, "values": {"mean_charges_e": {"Ag": 1.09, "Sn": 2.82, "F": -0.72}, "charges_of_unlike_sites_e": {"F1": -0.65, "F2": -0.73}, "mean_basin_volumes_Å3": {"Ag": 16.4, "Sn": 9.4, "F": 12.4}}, "ground_state": {"method": "r²SCAN", "program": "our DFT code", "energy_above_hull_meV_per_atom": 69, "magnetic_order": "ferromagnetic", "kind_of_order_is_decided_in_this_method": false}, "notes_on_the_results": {"notes": ["The remaining notes are on the crystal's structure and ground state.", "The magnetic order is undecided, since the lowest states are too close to rank with confidence.", "The ground state's Fermi level lies about 0.2 eV below a gap of about 1.6 eV, with 2 holes between them for every 15 atoms."]}, "run_times": {"this_property": ["Our DFT code, r²SCAN single point with Bader charges (15 atoms, 500 k-points, spin-polarised): 41 s on 16 vCPUs (AMD EPYC)."]}}